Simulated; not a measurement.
{"formula": "SrPd4Si4", "space_group": "I4/m", "property": "optical response and colour of a metal", "method": {"name": "r²SCAN", "program": "dft", "known_error": "In our tests on 21 metals, its reflectance near 633 nm missed the measured one by 4 percentage points in the median, but by 19 to 28 in copper, TiN and AuAl₂, and in an earlier test by 38 in VN."}, "notes": ["The spectrum is that of independent particles, without local fields or spin–orbit coupling. The free electrons' damping isn't calculated, but taken as 0.1 eV. The transitions between bands are smeared by 0.1 eV, and their lifetimes, which would smooth peaks and dips, are left out.", "A reflectance is a flat surface's at normal incidence, and the colour is that of its mirror reflection in daylight. They and ε are means over polarisations. The film is free-standing and has that mean ε, and the sunlight is AM1.5G. The sphere is far smaller than the wavelength, and a value for a range is a mean over photon energy.", "The lowest plasmon is taken as the first energy at which ε₁ rises through zero with an ε₂ under 2, or under 5 if that zero is sharp. The strongest peak of energy loss can lie far higher. Over 8 eV ε₁ often grazes zero, so the plasmon can be many eV wide, and another zero could have counted. Its energy hasn't been tested against measurement."], "values": {"unscreened_plasma_energy_of_free_electrons_eV": 2.51, "least_unscreened_plasma_energy_over_polarisations_eV": 2.18, "polarisation_of_plasmon_and_onset": "along c", "lowest_plasmon_eV": 14.69, "interband_onset_eV": null, "reflectance_percent": {"450 nm": 54, "550 nm": 49, "633 nm": 46, "650 nm": 46}, "permittivity_at_633_nm": {"ε1": 16, "ε2": 16}, "interband_ε2": {"0.5 eV": 11, "0.75 eV": 9.2, "1 eV": 8.5, "1.25 eV": 9.2, "1.5 eV": 11, "2 eV": 16, "3 eV": 18, "5 eV": 6.7}, "colour_CIELAB": {"L*": 75, "a*": -1, "b*": -5, "C*": 5}, "sunlight_absorbed_by_an_opaque_piece_percent": 55, "daylight_through_a_10_nm_film_percent": 21, "width_of_hyperbolic_range_eV": 0.0, "absorption_of_a_small_sphere_in_water_um2_per_um3": {"400 to 700 nm": 9.6, "700 to 1350 nm": 3.5}, "mean_interband_ε2_from_800_to_2500_nm": 9.5}, "structure": {"cell": {"a": 8.35, "c": 4.597}, "sites": [["Sr", "2a", 0, 0, 0], ["Pd", "8h", 0.19, 0.3331, 0], ["Si", "8h", 0.1119, 0.6134, 0]], "relaxed_in": "r²SCAN", "starting_structure": "a calculated one from the Alexandria database"}, "ground_state": {"method": "r²SCAN", "program": "dft", "energy_above_hull_meV_per_atom": 14, "magnetic_order": "none"}, "notes_on_the_results": {"notes": ["The free electrons' plasma energy is 2.51 eV (2.2 across c and 3.1 along c). The plasmon is given for light polarised along c, where the crystal conducts best. That polarisation's ε₁ first rises through zero at 0.81 eV, but with an ε₂ of 8.3 that is too damped to count as a plasmon. The lowest zero that is sharp, or has little loss, is the plasmon at 14.69 eV.", "Up to 8 eV, the mean ε₂ of the transitions between bands has a local peak of 24 at 2.6 eV. For light polarised along c, the ε₂ of the transitions between bands is already over 1 at 0.3 eV, the lowest energy that is looked at, so no onset is given. A clear window, in which it stays under 1 just above the plasmon, is looked for only where the plasmon lies under 5 eV.", "Between 0.5 and 5 eV, a small sphere of it in water absorbs with its most prominent peak at 0.78 eV, where its cross-section for each volume is 5.2 μm² per μm³ and ε is −1.8 + 8.6i for the polarisation that absorbs most. By 5 eV that cross-section has risen further, to 64. The sphere's plasmon needs ε₁ near −3.5 and a small ε₂.", "From 6.79 eV to 7.62 eV, ε₁ is negative for one polarisation and positive for another, and that is the widest of several such stretches. But to count as hyperbolic it has to be larger in size than ε₂ in both, and no such range is 0.05 eV wide. Within that stretch it comes nearest at 7.04 eV, where ε is 0.48 + 5.1i across c and −1.6 + 5.4i along c."]}, "run_times": {"this_property": ["r²SCAN single point with independent-particle optics (9 atoms, 360 k-points, 73 empty bands): 19 min on 4 vCPUs (AMD EPYC)."]}}